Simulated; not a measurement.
{"material": "MgIn on Si(111)", "family": "metallic compounds on silicon and germanium", "design": {"semiconductor": "Si", "face": "(111)", "contact": "MgIn"}, "name": "MgIn on Si(111)", "semiconductor": "Si", "semiconductor_face": "(111)", "contact": "MgIn", "contact_structure": "relaxed from COD 1538230", "contact_space_group": "P4/mmm", "spin": "none, so any magnetic order is left out", "terminating_element": null, "segregated_element": null, "method": "Periodic cells of alternating semiconductor and contact, each with two interfaces and its own orientation of the contact, which takes the strain. The learned potential PET-MAD chose each cell's endings and arrangement. Our DFT code then relaxed all but the semiconductor's middle in r²SCAN (PAW, 480 eV). A barrier joins r²SCAN's Fermi level to the bulk's HSE06 band edges through the electrostatic potential in that middle, with spin–orbit coupling in the valence edge. It and the interface energy are means of the cell's two interfaces. The interface energy is against the bulk semiconductor and the strained contact, whose strain energy is the learned potential's, at the chemical potentials given, which are in the middle of any range that is left free, and against the pure element for any added atoms. That with no reservoir has each cell at the potentials that favour it least, of those that the two crystals allow. A relaxation has settled once its forces are under 0.12 eV/Å and the next step promises under 0.03 eV, or once they are under 0.35 eV/Å and two steps have gained under 0.03 eV.", "check_against_measurements": {"summary": "This method failed its comparison with measurements on such contacts. Against published barriers of 12 compound contacts on Si and Ge, half of them sputtered nitrides and most with one reading, it was 0.30 eV off (root mean square). The difference between two contacts was 0.36 eV off, which is worse than the 0.26 eV of predicting none, and had the right sign in only 7 of 18 pairs that differ by 0.2 eV or more. Three of the nitrides, including the worst miss, had an amorphous layer at the interface, which the calculation lacks, but it fails without them too. SiGe and interface energies are unchecked. So these values are this method's, and aren't known to be a real contact's.", "properties": {}}, "notes": ["every interface is clean and at 0 K; the search lets the outer 3 to 4 Å of each crystal mix, which for a reactive metal can take up most or all of the contact, as that may be only 11 Å thick", "the search is short and can miss the lowest arrangement, and the barriers have no image lowering or band bending", "the k-mesh is shifted to leave out the zone's centre, so states at a band's very edge aren't sampled; a negative barrier means that the Fermi level lies in the band, and its size is rough", "VASP supplied the band edges' small steps from the k-mesh to the true extrema, and the spin–orbit shift"], "electron_barrier_eV": 0.64, "hole_barrier_eV": 0.48, "hse06_band_gap_eV": 1.12, "interface_energy_J_per_m2": 0.45, "interface_energy_with_no_reservoir_J_per_m2": 0.53, "values_are": "means over the cells", "cells_without_a_result": 0, "barrier_standard_error_eV": 0.08, "barrier_standard_error_is": "from these cells' scatter", "chemical_potentials_against_the_elements_eV": {"Si": 0.0, "Mg": -0.14, "In": -0.14}, "cells": [{"contact_face": "(001)", "contact_strains_percent": [3.6, -0.3], "area_angstrom2": 64.1, "formula": "In18Mg24Si80", "electron_barrier_eV": 0.71, "hole_barrier_eV": 0.41, "interface_energy_J_per_m2": 0.46, "k_mesh": [4, 4, 1], "largest_force_eV_per_angstrom": 0.039, "relaxation_settled": true, "thickest_mixed_layer_angstrom": 0.0, "contact_atoms": 42, "contact_atoms_over_3.6_angstrom_from_the_semiconductors": 30, "structure_from_the_learned_potential": {"lattice_angstrom": [[0.0, 6.662, 0.0], [-9.616, -3.331, 0.0], [-0.034, -1.152, 40.38]], "species": ["In", "In", "In", "In", "In", "In", "Mg", "Mg", "Mg", "Mg", "Mg", "Mg", "Si", "Si", "Si", "Si", "Si", "Si", "Si", "Si", "Si", "Si", "Si", "Si", "Si", "Si", "Si", "Si", "Si", "Si", "Si", "Si", "Si", "Si", "Si", "Si", "Si", "Si", "Si", "Si", "Si", "Si", "Si", "Si", "Si", "Si", "Si", "Si", "Si", "Si", "Si", "Si", "Si", "Si", "Si", "Si", "Si", "Si", "Si", "Si", "Si", "Si", "Si", "Si", "Si", "Si", "Si", "Si", "Si", "Si", "Si", "Si", "Si", "Si", "Si", "Si", "Si", "Si", "Si", "Si", "Si", "Si", "Si", "Si", "Si", "Si", "Si", "Si", "Si", "Si", "Si", "Si", "Mg", "Mg", "Mg", "Mg", "Mg", "Mg", "In", "In", "In", "In", "In", "In", "Mg", "Mg", "Mg", "Mg", "Mg", "Mg", "In", "In", "In", "In", "In", "In", "Mg", "Mg", "Mg", "Mg", "Mg", "Mg"], "cartesian_positions_angstrom": [[-6.398, 4.001, -16.008], [-3.226, 0.674, -16.006], [-6.362, 0.507, -15.962], [-3.263, 3.84, -15.957], [-9.621, -2.634, -15.891], [-9.62, 0.478, -15.88], [-7.901, 2.258, -14.11], [-1.723, 5.592, -14.11], [-7.882, -1.056, -13.671], [-1.745, 2.278, -13.664], [-4.683, 0.423, -13.447], [-4.948, 3.753, -13.445], [-9.608, -1.138, -11.5], [-7.681, 2.235, -11.489], [-1.916, 5.567, -11.487], [-3.827, 2.212, -11.445], [-5.771, -1.118, -11.442], [-7.707, 0.021, -10.628], [-1.89, 3.352, -10.627], [-9.607, 3.326, -10.623], [-5.767, 3.314, -10.582], [-3.83, -0.016, -10.581], [-9.611, 3.333, -8.264], [-7.692, -0.001, -8.258], [-1.913, 3.33, -8.258], [-5.762, 3.34, -8.227], [-3.843, 0.009, -8.227], [-9.611, 1.116, -7.467], [-7.696, -2.217, -7.462], [-1.91, 1.114, -7.462], [-3.833, 4.444, -7.463], [-5.773, 1.112, -7.462], [-7.693, -2.221, -5.104], [-3.846, 4.442, -5.104], [-5.77, 1.11, -5.104], [0.0, 4.442, -5.104], [-1.923, 1.11, -5.104], [-5.77, -1.11, -4.318], [-1.923, 5.552, -4.318], [-3.846, 2.221, -4.318], [-7.693, 2.221, -4.318], [0.0, 2.221, -4.318], [-5.77, -1.11, -1.963], [-1.923, 5.552, -1.963], [-3.846, 2.221, -1.963], [-7.693, 2.221, -1.963], [0.0, 2.221, -1.963], [-3.846, 0.0, -1.178], [0.0, 6.662, -1.178], [-1.923, 3.331, -1.178], [-5.77, 3.331, -1.178], [-7.693, 0.0, -1.178], [-3.846, 0.0, 1.178], [0.0, 6.662, 1.178], [-1.923, 3.331, 1.178], [-5.77, 3.331, 1.178], [-7.693, 0.0, 1.178], [-1.923, 1.11, 1.963], [-7.693, -2.221, 1.963], [0.0, 4.442, 1.963], [-3.846, 4.442, 1.963], [-5.77, 1.11, 1.963], [-1.923, 1.11, 4.318], [-7.693, -2.221, 4.318], [0.0, 4.442, 4.318], [-3.846, 4.442, 4.318], [-5.77, 1.11, 4.318], [0.0, 2.221, 5.104], [-5.77, -1.11, 5.104], [-7.693, 2.221, 5.104], [-1.923, 5.552, 5.104], [-3.846, 2.221, 5.104], [-1.923, 5.55, 7.462], [-3.845, 2.218, 7.464], [-5.786, -1.112, 7.464], [-7.708, 2.219, 7.462], [-9.623, -1.115, 7.467], [-5.774, 3.322, 8.229], [-3.857, -0.01, 8.229], [-7.706, 0.003, 8.257], [-1.926, 3.334, 8.256], [-9.624, 3.33, 8.261], [-5.791, 3.345, 10.586], [-3.853, 0.016, 10.586], [-0.015, 0.003, 10.62], [-7.733, -0.022, 10.628], [-1.914, 3.31, 10.627], [-5.798, 1.112, 11.446], [-3.852, 4.446, 11.446], [-1.939, 1.095, 11.485], [-7.708, -2.238, 11.485], [-0.017, 4.469, 11.501], [-4.953, 2.878, 13.442], [-4.741, -0.457, 13.45], [-1.78, 4.389, 13.659], [-7.918, 1.06, 13.676], [-7.919, -2.258, 14.1], [-1.761, 1.072, 14.102], [-0.036, 2.85, 15.876], [-0.034, 5.974, 15.886], [-3.285, 2.834, 15.958], [-6.401, -0.501, 15.967], [-3.26, -0.664, 16.0], [-6.423, 2.667, 16.002], [-4.872, 4.421, 18.092], [-8.065, -2.233, 17.951], [-1.625, 1.099, 17.948], [-4.813, 1.091, 18.092], [-8.059, 1.086, 18.07], [-1.63, 4.416, 18.069], [-3.214, 2.758, 20.189], [-6.477, 2.756, 20.19], [-0.036, 6.09, 20.189], [-3.209, -0.574, 20.191], [-6.471, -0.573, 20.188], [-0.035, 2.76, 20.187], [-4.816, 4.43, 22.287], [-8.059, -2.223, 22.306], [-1.633, 1.11, 22.308], [-4.874, 1.099, 22.287], [-8.068, 1.09, 22.429], [-1.626, 4.422, 22.432]]}, "structure_relaxed_in_r2scan": {"lattice_angstrom": [[0.0, 6.662, 0.0], [-9.616, -3.331, 0.0], [-0.01, -1.16, 40.4]], "species": ["In", "In", "In", "In", "In", "In", "Mg", "Mg", "Mg", "Mg", "Mg", "Mg", "Si", "Si", "Si", "Si", "Si", "Si", "Si", "Si", "Si", "Si", "Si", "Si", "Si", "Si", "Si", "Si", "Si", "Si", "Si", "Si", "Si", "Si", "Si", "Si", "Si", "Si", "Si", "Si", "Si", "Si", "Si", "Si", "Si", "Si", "Si", "Si", "Si", "Si", "Si", "Si", "Si", "Si", "Si", "Si", "Si", "Si", "Si", "Si", "Si", "Si", "Si", "Si", "Si", "Si", "Si", "Si", "Si", "Si", "Si", "Si", "Si", "Si", "Si", "Si", "Si", "Si", "Si", "Si", "Si", "Si", "Si", "Si", "Si", "Si", "Si", "Si", "Si", "Si", "Si", "Si", "Mg", "Mg", "Mg", "Mg", "Mg", "Mg", "In", "In", "In", "In", "In", "In", "Mg", "Mg", "Mg", "Mg", "Mg", "Mg", "In", "In", "In", "In", "In", "In", "Mg", "Mg", "Mg", "Mg", "Mg", "Mg"], "cartesian_positions_angstrom": [[-6.399, 3.981, -15.987], [-3.246, 0.647, -15.985], [-6.382, 0.521, -15.95], [-3.273, 3.863, -15.944], [-9.628, -2.657, -15.923], [-9.637, 0.507, -15.916], [-7.923, 2.262, -14.079], [-1.712, 5.592, -14.079], [-7.91, -1.063, -13.679], [-1.722, 2.285, -13.67], [-4.681, 0.432, -13.411], [-4.953, 3.762, -13.413], [-9.61, -1.135, -11.48], [-7.685, 2.24, -11.462], [-1.916, 5.571, -11.46], [-3.834, 2.21, -11.425], [-5.77, -1.116, -11.42], [-7.709, 0.02, -10.633], [-1.895, 3.35, -10.634], [-9.609, 3.328, -10.612], [-5.772, 3.311, -10.575], [-3.828, -0.02, -10.572], [-9.612, 3.334, -8.261], [-7.693, -0.004, -8.263], [-1.918, 3.328, -8.264], [-5.763, 3.341, -8.224], [-3.845, 0.01, -8.223], [-9.612, 1.112, -7.472], [-7.696, -2.221, -7.461], [-1.912, 1.111, -7.461], [-3.834, 4.441, -7.461], [-5.775, 1.109, -7.462], [-7.693, -2.221, -5.104], [-3.846, 4.442, -5.104], [-5.77, 1.11, -5.104], [0.0, 4.442, -5.104], [-1.923, 1.11, -5.104], [-5.77, -1.11, -4.318], [-1.923, 5.552, -4.318], [-3.846, 2.221, -4.318], [-7.693, 2.221, -4.318], [0.0, 2.221, -4.318], [-5.77, -1.11, -1.963], [-1.923, 5.552, -1.963], [-3.846, 2.221, -1.963], [-7.693, 2.221, -1.963], [0.0, 2.221, -1.963], [-3.846, 0.0, -1.178], [0.0, 6.662, -1.178], [-1.923, 3.331, -1.178], [-5.77, 3.331, -1.178], [-7.693, 0.0, -1.178], [-3.846, 0.0, 1.178], [0.0, 6.662, 1.178], [-1.923, 3.331, 1.178], [-5.77, 3.331, 1.178], [-7.693, 0.0, 1.178], [-1.923, 1.11, 1.963], [-7.693, -2.221, 1.963], [0.0, 4.442, 1.963], [-3.846, 4.442, 1.963], [-5.77, 1.11, 1.963], [-1.923, 1.11, 4.318], [-7.693, -2.221, 4.318], [0.0, 4.442, 4.318], [-3.846, 4.442, 4.318], [-5.77, 1.11, 4.318], [0.0, 2.221, 5.104], [-5.77, -1.11, 5.104], [-7.693, 2.221, 5.104], [-1.923, 5.552, 5.104], [-3.846, 2.221, 5.104], [-1.924, 5.552, 7.461], [-3.845, 2.221, 7.461], [-5.786, -1.111, 7.461], [-7.708, 2.219, 7.461], [-9.624, -1.111, 7.471], [-5.775, 3.321, 8.221], [-3.858, -0.011, 8.224], [-7.702, 0.002, 8.262], [-1.928, 3.335, 8.261], [-9.624, 3.328, 8.258], [-5.797, 3.348, 10.569], [-3.852, 0.018, 10.574], [-0.016, 0.001, 10.608], [-7.73, -0.021, 10.631], [-1.916, 3.31, 10.63], [-5.792, 1.117, 11.42], [-3.855, 4.444, 11.418], [-1.938, 1.09, 11.458], [-7.708, -2.242, 11.455], [-0.015, 4.464, 11.476], [-4.96, 2.886, 13.402], [-4.716, -0.45, 13.409], [-1.744, 4.398, 13.665], [-7.932, 1.053, 13.673], [-7.942, -2.254, 14.07], [-1.735, 1.073, 14.074], [-0.024, 2.834, 15.904], [-0.032, 5.996, 15.912], [-3.277, 2.818, 15.941], [-6.39, -0.524, 15.938], [-3.263, -0.643, 15.975], [-6.411, 2.694, 15.974], [-4.851, 4.421, 18.083], [-8.048, -2.232, 17.99], [-1.63, 1.094, 17.986], [-4.825, 1.086, 18.076], [-8.044, 1.079, 18.064], [-1.632, 4.411, 18.067], [-3.234, 2.749, 20.191], [-6.461, 2.758, 20.189], [-0.034, 6.089, 20.192], [-3.221, -0.572, 20.196], [-6.448, -0.565, 20.195], [-0.033, 2.758, 20.192], [-4.828, 4.424, 22.304], [-8.047, -2.228, 22.318], [-1.635, 1.104, 22.323], [-4.853, 1.097, 22.31], [-8.048, 1.089, 22.397], [-1.631, 4.414, 22.396]]}}, {"contact_face": "(101)", "contact_strains_percent": [6.1, 3.6], "area_angstrom2": 38.4, "formula": "In10Mg14Si48", "electron_barrier_eV": 0.41, "hole_barrier_eV": 0.71, "interface_energy_J_per_m2": 0.41, "k_mesh": [6, 6, 1], "largest_force_eV_per_angstrom": 0.045, "relaxation_settled": true, "thickest_mixed_layer_angstrom": 0.0, "contact_atoms": 24, "contact_atoms_over_3.6_angstrom_from_the_semiconductors": 16, "structure_from_the_learned_potential": {"lattice_angstrom": [[0.0, 6.662, 0.0], [-5.77, -3.331, 0.0], [-0.901, -2.874, 39.726]], "species": ["Mg", "Mg", "In", "In", "In", "Mg", "Mg", "Mg", "Si", "Si", "Si", "Si", "Si", "Si", "Si", "Si", "Si", "Si", "Si", "Si", "Si", "Si", "Si", "Si", "Si", "Si", "Si", "Si", "Si", "Si", "Si", "Si", "Si", "Si", "Si", "Si", "Si", "Si", "Si", "Si", "Si", "Si", "Si", "Si", "Si", "Si", "Si", "Si", "Si", "Si", "Si", "Si", "Si", "Si", "Si", "Si", "Mg", "Mg", "Mg", "In", "In", "In", "Mg", "Mg", "In", "In", "Mg", "Mg", "In", "In", "Mg", "Mg"], "cartesian_positions_angstrom": [[-5.76, 2.252, -16.232], [-2.936, 3.894, -16.229], [-5.75, -1.166, -16.164], [-2.962, 0.683, -16.111], [-1.866, 5.447, -13.972], [-4.822, 0.542, -13.683], [-1.916, 2.261, -13.68], [-4.836, 3.872, -13.665], [-3.835, 2.217, -11.521], [-5.763, -1.109, -11.509], [-1.919, 5.559, -11.371], [-1.919, 3.315, -10.607], [-5.741, 3.338, -10.611], [-3.857, 0.014, -10.607], [-1.918, 3.321, -8.244], [-5.754, 3.338, -8.246], [-3.851, 0.007, -8.244], [-5.769, 1.115, -7.464], [-1.918, 1.106, -7.464], [-3.837, 4.445, -7.464], [-1.923, 1.11, -5.104], [-3.846, -2.221, -5.104], [0.0, 4.442, -5.104], [0.0, 2.221, -4.318], [-1.923, -1.11, -4.318], [-3.846, 2.221, -4.318], [0.0, 2.221, -1.963], [-1.923, -1.11, -1.963], [-3.846, 2.221, -1.963], [-3.846, 0.0, -1.178], [0.0, 6.662, -1.178], [-1.923, 3.331, -1.178], [-3.846, 0.0, 1.178], [0.0, 6.662, 1.178], [-1.923, 3.331, 1.178], [-1.923, 1.11, 1.963], [-3.846, -2.221, 1.963], [0.0, 4.442, 1.963], [-1.923, 1.11, 4.318], [-3.846, -2.221, 4.318], [0.0, 4.442, 4.318], [0.0, 2.221, 5.104], [-1.923, -1.11, 5.104], [-3.846, 2.221, 5.104], [-1.935, 5.546, 7.463], [-3.852, 2.224, 7.464], [-5.77, -1.117, 7.464], [-1.918, 3.322, 8.245], [-3.852, 0.009, 8.242], [-0.017, 6.652, 8.244], [-3.86, 0.021, 10.606], [-1.918, 3.324, 10.609], [-0.029, 6.645, 10.608], [-3.865, -2.217, 11.365], [-1.936, 1.109, 11.51], [-0.01, 4.433, 11.52], [-0.956, -0.535, 13.652], [-1.014, 2.793, 13.678], [-3.848, 1.119, 13.681], [-3.803, 4.349, 13.961], [-4.911, -0.401, 16.125], [-1.922, 1.1, 16.17], [-1.93, 4.519, 16.205], [-4.868, 2.803, 16.207], [-0.211, 4.788, 18.698], [-3.049, 3.051, 18.629], [-0.145, 1.388, 18.606], [-3.067, -0.293, 18.605], [-4.936, -0.349, 21.005], [-2.007, 1.236, 21.069], [-4.888, 2.99, 21.116], [-2.077, 4.613, 21.116]]}, "structure_relaxed_in_r2scan": {"lattice_angstrom": [[0.0, 6.662, 0.0], [-5.77, -3.331, 0.0], [-0.872, -2.879, 39.686]], "species": ["Mg", "Mg", "In", "In", "In", "Mg", "Mg", "Mg", "Si", "Si", "Si", "Si", "Si", "Si", "Si", "Si", "Si", "Si", "Si", "Si", "Si", "Si", "Si", "Si", "Si", "Si", "Si", "Si", "Si", "Si", "Si", "Si", "Si", "Si", "Si", "Si", "Si", "Si", "Si", "Si", "Si", "Si", "Si", "Si", "Si", "Si", "Si", "Si", "Si", "Si", "Si", "Si", "Si", "Si", "Si", "Si", "Mg", "Mg", "Mg", "In", "In", "In", "Mg", "Mg", "In", "In", "Mg", "Mg", "In", "In", "Mg", "Mg"], "cartesian_positions_angstrom": [[-5.749, 2.227, -16.248], [-2.947, 3.926, -16.205], [-5.76, -1.15, -16.09], [-2.941, 0.655, -16.103], [-1.843, 5.472, -13.952], [-4.787, 0.533, -13.666], [-1.903, 2.262, -13.692], [-4.857, 3.879, -13.655], [-3.843, 2.227, -11.506], [-5.778, -1.113, -11.476], [-1.928, 5.57, -11.357], [-1.926, 3.326, -10.61], [-5.75, 3.335, -10.599], [-3.864, 0.015, -10.611], [-1.924, 3.32, -8.25], [-5.756, 3.331, -8.241], [-3.858, 0.006, -8.25], [-5.772, 1.108, -7.461], [-1.919, 1.101, -7.466], [-3.836, 4.443, -7.464], [-1.923, 1.11, -5.104], [-3.846, -2.221, -5.104], [0.0, 4.442, -5.104], [0.0, 2.221, -4.318], [-1.923, -1.11, -4.318], [-3.846, 2.221, -4.318], [0.0, 2.221, -1.963], [-1.923, -1.11, -1.963], [-3.846, 2.221, -1.963], [-3.846, 0.0, -1.178], [0.0, 6.662, -1.178], [-1.923, 3.331, -1.178], [-3.846, 0.0, 1.178], [0.0, 6.662, 1.178], [-1.923, 3.331, 1.178], [-1.923, 1.11, 1.963], [-3.846, -2.221, 1.963], [0.0, 4.442, 1.963], [-1.923, 1.11, 4.318], [-3.846, -2.221, 4.318], [0.0, 4.442, 4.318], [0.0, 2.221, 5.104], [-1.923, -1.11, 5.104], [-3.846, 2.221, 5.104], [-1.939, 5.558, 7.461], [-3.855, 2.236, 7.462], [-5.773, -1.108, 7.463], [-1.917, 3.334, 8.244], [-3.854, 0.019, 8.242], [-0.017, 6.659, 8.247], [-3.866, 0.026, 10.603], [-1.923, 3.336, 10.604], [-0.03, 6.654, 10.609], [-3.864, -2.212, 11.344], [-1.94, 1.121, 11.48], [-0.011, 4.438, 11.515], [-0.958, -0.52, 13.65], [-1.005, 2.76, 13.685], [-3.819, 1.084, 13.701], [-3.807, 4.344, 13.942], [-4.863, -0.457, 16.134], [-1.936, 1.04, 16.14], [-1.935, 4.477, 16.255], [-4.847, 2.769, 16.215], [-0.205, 4.876, 18.698], [-3.064, 3.014, 18.675], [-0.165, 1.39, 18.576], [-3.019, -0.342, 18.602], [-4.904, -0.278, 20.96], [-1.995, 1.17, 21.057], [-4.922, 3.025, 21.139], [-2.026, 4.601, 21.11]]}}, {"contact_face": "(001)", "contact_strains_percent": [4.7, 3.6], "area_angstrom2": 89.7, "formula": "In24Mg32Si112", "electron_barrier_eV": 0.8, "hole_barrier_eV": 0.32, "interface_energy_J_per_m2": 0.5, "rough_electron_barriers_at_the_semiconductors_upper_and_lower_faces_from_the_field_in_its_middle_eV": [0.87, 0.73], "k_mesh": [4, 2, 1], "largest_force_eV_per_angstrom": 0.037, "relaxation_settled": true, "thickest_mixed_layer_angstrom": 0.0, "contact_atoms": 56, "contact_atoms_over_3.6_angstrom_from_the_semiconductors": 40, "structure_from_the_learned_potential": {"lattice_angstrom": [[0.0, 6.662, 0.0], [-13.463, -3.331, 0.0], [-4.805, 2.032, 39.934]], "species": ["In", "In", "In", "In", "In", "In", "In", "In", "Mg", "Mg", "Mg", "Mg", "Mg", "Mg", "Mg", "Mg", "Si", "Si", "Si", "Si", "Si", "Si", "Si", "Si", "Si", "Si", "Si", "Si", "Si", "Si", "Si", "Si", "Si", "Si", "Si", "Si", "Si", "Si", "Si", "Si", "Si", "Si", "Si", "Si", "Si", "Si", "Si", "Si", "Si", "Si", "Si", "Si", "Si", "Si", "Si", "Si", "Si", "Si", "Si", "Si", "Si", "Si", "Si", "Si", "Si", "Si", "Si", "Si", "Si", "Si", "Si", "Si", "Si", "Si", "Si", "Si", "Si", "Si", "Si", "Si", "Si", "Si", "Si", "Si", "Si", "Si", "Si", "Si", "Si", "Si", "Si", "Si", "Si", "Si", "Si", "Si", "Si", "Si", "Si", "Si", "Si", "Si", "Si", "Si", "Si", "Si", "Si", "Si", "Si", "Si", "Si", "Si", "Si", "Si", "Si", "Si", "Si", "Si", "Si", "Si", "Si", "Si", "Si", "Si", "Si", "Si", "Si", "Si", "Mg", "Mg", "Mg", "Mg", "Mg", "Mg", "Mg", "Mg", "In", "In", "In", "In", "In", "In", "In", "In", "Mg", "Mg", "Mg", "Mg", "Mg", "Mg", "Mg", "Mg", "In", "In", "In", "In", "In", "In", "In", "In", "Mg", "Mg", "Mg", "Mg", "Mg", "Mg", "Mg", "Mg"], "cartesian_positions_angstrom": [[-12.237, 0.721, -15.973], [-8.914, 4.085, -15.972], [-2.173, 0.51, -15.807], [-5.527, 0.498, -15.81], [-2.174, 4.108, -15.816], [-5.53, 4.114, -15.817], [-12.108, -2.729, -15.852], [-9.046, 0.568, -15.856], [-3.857, 2.328, -14.099], [-0.399, 2.309, -14.129], [-7.31, 2.306, -14.142], [-0.267, 5.673, -13.687], [-7.431, -0.99, -13.669], [-3.848, -0.984, -13.554], [-10.26, 3.619, -13.415], [-10.902, 0.284, -13.412], [-5.756, -1.122, -11.481], [-1.92, 5.542, -11.486], [-13.449, -1.081, -11.501], [-7.687, 2.248, -11.504], [-3.837, 2.245, -11.47], [-11.541, 2.212, -11.447], [-9.596, -1.118, -11.448], [-5.764, 3.335, -10.621], [-7.664, 0.032, -10.632], [-0.01, 0.033, -10.635], [-1.911, 3.338, -10.624], [-3.838, 0.033, -10.625], [-11.533, -0.014, -10.572], [-9.601, 3.316, -10.574], [-5.762, 3.33, -8.26], [-1.919, 3.336, -8.262], [-7.683, 0.002, -8.26], [-13.462, 3.335, -8.263], [-3.837, -0.004, -8.258], [-9.608, 3.338, -8.22], [-11.535, 0.006, -8.219], [-1.919, 1.117, -7.469], [-5.759, 1.11, -7.47], [-3.842, 4.441, -7.466], [-0.005, 4.449, -7.464], [-7.674, 4.447, -7.464], [-9.603, 1.109, -7.461], [-11.542, -2.223, -7.461], [-7.693, 4.442, -5.104], [-3.846, 4.442, -5.104], [-5.77, 1.11, -5.104], [0.0, 4.442, -5.104], [-1.923, 1.11, -5.104], [-9.616, 1.11, -5.104], [-11.539, -2.221, -5.104], [-5.77, -1.11, -4.318], [-1.923, 5.552, -4.318], [-3.846, 2.221, -4.318], [-11.539, 2.221, -4.318], [0.0, 2.221, -4.318], [-7.693, 2.221, -4.318], [-9.616, -1.11, -4.318], [-5.77, -1.11, -1.963], [-1.923, 5.552, -1.963], [-3.846, 2.221, -1.963], [-11.539, 2.221, -1.963], [0.0, 2.221, -1.963], [-7.693, 2.221, -1.963], [-9.616, -1.11, -1.963], [-3.846, 0.0, -1.178], [0.0, 6.662, -1.178], [-1.923, 3.331, -1.178], [-9.616, 3.331, -1.178], [-11.539, 0.0, -1.178], [-5.77, 3.331, -1.178], [-7.693, 0.0, -1.178], [-3.846, 0.0, 1.178], [0.0, 6.662, 1.178], [-1.923, 3.331, 1.178], [-9.616, 3.331, 1.178], [-11.539, 0.0, 1.178], [-5.77, 3.331, 1.178], [-7.693, 0.0, 1.178], [-1.923, 1.11, 1.963], [-11.539, -2.221, 1.963], [0.0, 4.442, 1.963], [-7.693, 4.442, 1.963], [-9.616, 1.11, 1.963], [-3.846, 4.442, 1.963], [-5.77, 1.11, 1.963], [-1.923, 1.11, 4.318], [-11.539, -2.221, 4.318], [0.0, 4.442, 4.318], [-7.693, 4.442, 4.318], [-9.616, 1.11, 4.318], [-3.846, 4.442, 4.318], [-5.77, 1.11, 4.318], [0.0, 2.221, 5.104], [-9.616, -1.11, 5.104], [-11.539, 2.221, 5.104], [-5.77, -1.11, 5.104], [-7.693, 2.221, 5.104], [-1.923, 5.552, 5.104], [-3.846, 2.221, 5.104], [-1.928, 5.553, 7.458], [-13.467, -1.114, 7.46], [-3.855, 2.216, 7.461], [-5.775, -1.111, 7.462], [-11.543, 2.222, 7.463], [-9.618, -1.113, 7.465], [-7.703, 2.215, 7.465], [-1.93, 3.331, 8.235], [-11.545, -0.001, 8.241], [-5.779, 3.329, 8.244], [-3.853, -0.004, 8.247], [-13.468, 3.328, 8.246], [-7.699, -0.004, 8.259], [-9.621, 3.33, 8.259], [-1.937, 3.288, 10.593], [-11.571, -0.036, 10.602], [-5.77, 3.297, 10.606], [-3.866, -0.0, 10.604], [-0.011, 6.662, 10.603], [-7.718, -0.014, 10.626], [-9.622, 3.321, 10.626], [-3.847, 4.447, 11.43], [-0.03, 4.447, 11.43], [-9.659, 1.101, 11.454], [-1.939, 1.083, 11.458], [-7.685, 4.431, 11.465], [-11.553, -2.242, 11.473], [-5.791, 1.09, 11.47], [-1.928, 4.265, 13.508], [-11.814, 0.931, 13.564], [-5.487, 4.253, 13.579], [-8.52, 0.974, 13.855], [-8.744, 4.308, 13.907], [-5.249, 0.96, 14.048], [-12.016, -2.364, 14.069], [-1.906, 0.976, 14.087], [-3.584, -0.83, 15.788], [-0.225, 5.828, 15.789], [-0.22, 2.801, 15.795], [-3.601, 2.791, 15.794], [-10.317, 2.551, 15.854], [-6.954, -0.744, 15.852], [-10.312, -0.579, 15.857], [-6.969, 2.708, 15.86], [-5.269, 0.995, 17.789], [-8.615, 0.991, 17.952], [-11.998, 1.0, 17.969], [-1.904, 4.328, 17.966], [-5.276, 4.33, 17.915], [-8.671, 4.333, 17.863], [-12.018, -2.335, 17.738], [-1.916, 0.998, 17.738], [-3.636, -0.619, 19.932], [-6.94, -0.706, 19.991], [-10.347, -0.749, 19.987], [-0.186, 2.583, 19.928], [-3.63, 2.622, 19.926], [-6.951, 2.705, 19.976], [-10.332, 2.751, 19.972], [-0.192, 6.084, 19.923], [-5.287, 1.036, 22.03], [-8.657, 1.003, 21.957], [-12.018, 1.033, 21.966], [-1.936, 4.342, 21.89], [-5.286, 4.311, 22.144], [-8.649, 4.338, 22.171], [-12.01, -2.352, 22.188], [-1.891, 1.014, 21.974]]}, "structure_relaxed_in_r2scan": {"lattice_angstrom": [[0.0, 6.662, 0.0], [-13.463, -3.331, 0.0], [-4.775, 2.011, 39.855]], "species": ["In", "In", "In", "In", "In", "In", "In", "In", "Mg", "Mg", "Mg", "Mg", "Mg", "Mg", "Mg", "Mg", "Si", "Si", "Si", "Si", "Si", "Si", "Si", "Si", "Si", "Si", "Si", "Si", "Si", "Si", "Si", "Si", "Si", "Si", "Si", "Si", "Si", "Si", "Si", "Si", "Si", "Si", "Si", "Si", "Si", "Si", "Si", "Si", "Si", "Si", "Si", "Si", "Si", "Si", "Si", "Si", "Si", "Si", "Si", "Si", "Si", "Si", "Si", "Si", "Si", "Si", "Si", "Si", "Si", "Si", "Si", "Si", "Si", "Si", "Si", "Si", "Si", "Si", "Si", "Si", "Si", "Si", "Si", "Si", "Si", "Si", "Si", "Si", "Si", "Si", "Si", "Si", "Si", "Si", "Si", "Si", "Si", "Si", "Si", "Si", "Si", "Si", "Si", "Si", "Si", "Si", "Si", "Si", "Si", "Si", "Si", "Si", "Si", "Si", "Si", "Si", "Si", "Si", "Si", "Si", "Si", "Si", "Si", "Si", "Si", "Si", "Si", "Si", "Mg", "Mg", "Mg", "Mg", "Mg", "Mg", "Mg", "Mg", "In", "In", "In", "In", "In", "In", "In", "In", "Mg", "Mg", "Mg", "Mg", "Mg", "Mg", "Mg", "Mg", "In", "In", "In", "In", "In", "In", "In", "In", "Mg", "Mg", "Mg", "Mg", "Mg", "Mg", "Mg", "Mg"], "cartesian_positions_angstrom": [[-12.199, 0.717, -15.947], [-8.951, 4.088, -15.926], [-2.194, 0.54, -15.8], [-5.526, 0.545, -15.811], [-2.182, 4.115, -15.822], [-5.524, 4.124, -15.817], [-12.127, -2.714, -15.821], [-9.037, 0.607, -15.853], [-3.856, 2.346, -14.071], [-0.423, 2.33, -14.109], [-7.29, 2.325, -14.113], [-0.3, 5.686, -13.678], [-7.399, -0.972, -13.661], [-3.844, -0.945, -13.517], [-10.261, 3.585, -13.369], [-10.91, 0.257, -13.368], [-5.758, -1.129, -11.453], [-1.926, 5.533, -11.455], [-13.455, -1.09, -11.48], [-7.694, 2.239, -11.48], [-3.842, 2.236, -11.452], [-11.545, 2.19, -11.415], [-9.603, -1.138, -11.418], [-5.768, 3.322, -10.617], [-7.669, 0.018, -10.636], [-0.014, 0.018, -10.639], [-1.916, 3.324, -10.616], [-3.841, 0.022, -10.621], [-11.542, -0.036, -10.559], [-9.605, 3.295, -10.561], [-5.763, 3.328, -8.261], [-1.92, 3.33, -8.26], [-7.684, -0.001, -8.264], [-13.46, 3.33, -8.266], [-3.839, -0.008, -8.256], [-9.609, 3.338, -8.214], [-11.534, 0.004, -8.212], [-1.919, 1.109, -7.47], [-5.761, 1.107, -7.47], [-3.842, 4.434, -7.466], [-0.006, 4.443, -7.464], [-7.674, 4.443, -7.463], [-9.6, 1.106, -7.46], [-11.544, -2.227, -7.459], [-7.693, 4.442, -5.104], [-3.846, 4.442, -5.104], [-5.77, 1.11, -5.104], [0.0, 4.442, -5.104], [-1.923, 1.11, -5.104], [-9.616, 1.11, -5.104], [-11.539, -2.221, -5.104], [-5.77, -1.11, -4.318], [-1.923, 5.552, -4.318], [-3.846, 2.221, -4.318], [-11.539, 2.221, -4.318], [0.0, 2.221, -4.318], [-7.693, 2.221, -4.318], [-9.616, -1.11, -4.318], [-5.77, -1.11, -1.963], [-1.923, 5.552, -1.963], [-3.846, 2.221, -1.963], [-11.539, 2.221, -1.963], [0.0, 2.221, -1.963], [-7.693, 2.221, -1.963], [-9.616, -1.11, -1.963], [-3.846, 0.0, -1.178], [0.0, 6.662, -1.178], [-1.923, 3.331, -1.178], [-9.616, 3.331, -1.178], [-11.539, 0.0, -1.178], [-5.77, 3.331, -1.178], [-7.693, 0.0, -1.178], [-3.846, 0.0, 1.178], [0.0, 6.662, 1.178], [-1.923, 3.331, 1.178], [-9.616, 3.331, 1.178], [-11.539, 0.0, 1.178], [-5.77, 3.331, 1.178], [-7.693, 0.0, 1.178], [-1.923, 1.11, 1.963], [-11.539, -2.221, 1.963], [0.0, 4.442, 1.963], [-7.693, 4.442, 1.963], [-9.616, 1.11, 1.963], [-3.846, 4.442, 1.963], [-5.77, 1.11, 1.963], [-1.923, 1.11, 4.318], [-11.539, -2.221, 4.318], [0.0, 4.442, 4.318], [-7.693, 4.442, 4.318], [-9.616, 1.11, 4.318], [-3.846, 4.442, 4.318], [-5.77, 1.11, 4.318], [0.0, 2.221, 5.104], [-9.616, -1.11, 5.104], [-11.539, 2.221, 5.104], [-5.77, -1.11, 5.104], [-7.693, 2.221, 5.104], [-1.923, 5.552, 5.104], [-3.846, 2.221, 5.104], [-1.93, 5.562, 7.463], [-13.469, -1.109, 7.463], [-3.856, 2.223, 7.464], [-5.777, -1.103, 7.466], [-11.545, 2.228, 7.466], [-9.619, -1.107, 7.468], [-7.704, 2.224, 7.467], [-1.931, 3.336, 8.236], [-11.546, 0.003, 8.242], [-5.78, 3.334, 8.246], [-3.854, 0.002, 8.252], [-13.468, 3.332, 8.252], [-7.699, 0.003, 8.26], [-9.624, 3.334, 8.261], [-1.933, 3.301, 10.598], [-11.568, -0.026, 10.605], [-5.764, 3.309, 10.611], [-3.861, 0.017, 10.609], [-0.006, 6.678, 10.61], [-7.712, -0.0, 10.626], [-9.618, 3.334, 10.626], [-3.841, 4.46, 11.414], [-0.023, 4.458, 11.413], [-9.654, 1.111, 11.431], [-1.933, 1.095, 11.448], [-7.677, 4.442, 11.439], [-11.542, -2.231, 11.461], [-5.787, 1.101, 11.462], [-1.928, 4.233, 13.477], [-11.784, 0.9, 13.528], [-5.509, 4.241, 13.549], [-8.499, 0.965, 13.822], [-8.759, 4.302, 13.864], [-5.237, 0.956, 14.051], [-12.031, -2.374, 14.061], [-1.906, 0.956, 14.081], [-3.599, -0.828, 15.817], [-0.228, 5.828, 15.806], [-0.226, 2.778, 15.804], [-3.584, 2.777, 15.798], [-10.28, 2.572, 15.855], [-6.998, -0.735, 15.878], [-10.303, -0.606, 15.872], [-6.982, 2.703, 15.854], [-5.271, 1.004, 17.797], [-8.622, 0.992, 17.989], [-11.985, 0.989, 17.943], [-1.909, 4.317, 17.974], [-5.291, 4.316, 17.901], [-8.65, 4.326, 17.916], [-12.013, -2.336, 17.745], [-1.912, 1.004, 17.764], [-3.648, -0.645, 19.887], [-6.915, -0.68, 19.975], [-10.359, -0.721, 19.967], [-0.173, 2.617, 19.88], [-3.632, 2.647, 19.895], [-6.925, 2.678, 19.965], [-10.364, 2.713, 19.963], [-0.183, 6.035, 19.89], [-5.247, 1.027, 21.996], [-8.642, 1.007, 21.888], [-12.022, 1.018, 21.938], [-1.921, 4.333, 21.832], [-5.263, 4.307, 22.095], [-8.631, 4.321, 22.082], [-12.012, -2.355, 22.134], [-1.889, 1.011, 21.903]]}}, {"contact_face": "(110)", "contact_strains_percent": [6.2, 0.8], "area_angstrom2": 64.1, "formula": "In18Mg18Si80", "electron_barrier_eV": 0.63, "hole_barrier_eV": 0.49, "interface_energy_J_per_m2": 0.44, "k_mesh": [4, 4, 1], "largest_force_eV_per_angstrom": 0.023, "relaxation_settled": true, "thickest_mixed_layer_angstrom": 0.0, "contact_atoms": 36, "contact_atoms_over_3.6_angstrom_from_the_semiconductors": 24, "structure_from_the_learned_potential": {"lattice_angstrom": [[0.0, 6.662, 0.0], [-9.616, -3.331, 0.0], [-0.321, 0.53, 38.599]], "species": ["Mg", "Mg", "In", "Mg", "In", "In", "In", "In", "In", "Mg", "Mg", "Mg", "Si", "Si", "Si", "Si", "Si", "Si", "Si", "Si", "Si", "Si", "Si", "Si", "Si", "Si", "Si", "Si", "Si", "Si", "Si", "Si", "Si", "Si", "Si", "Si", "Si", "Si", "Si", "Si", "Si", "Si", "Si", "Si", "Si", "Si", "Si", "Si", "Si", "Si", "Si", "Si", "Si", "Si", "Si", "Si", "Si", "Si", "Si", "Si", "Si", "Si", "Si", "Si", "Si", "Si", "Si", "Si", "Si", "Si", "Si", "Si", "Si", "Si", "Si", "Si", "Si", "Si", "Si", "Si", "Si", "Si", "Si", "Si", "Si", "Si", "Si", "Si", "Si", "Si", "Si", "Si", "Mg", "Mg", "Mg", "In", "In", "In", "In", "In", "Mg", "Mg", "In", "Mg", "In", "In", "In", "Mg", "Mg", "Mg", "In", "In", "In", "Mg", "Mg", "Mg"], "cartesian_positions_angstrom": [[-4.789, 0.563, -16.085], [-1.583, 3.903, -16.03], [-4.792, 3.887, -16.032], [-8.003, 3.898, -15.997], [-8.022, 0.719, -15.957], [-1.551, 0.403, -15.936], [0.002, 2.267, -14.021], [-6.299, -1.075, -14.023], [-3.277, 2.211, -14.022], [-6.396, 2.226, -13.849], [-3.186, -1.119, -13.857], [0.011, 5.562, -13.604], [-7.699, 2.207, -11.477], [-1.898, 5.54, -11.477], [-5.771, -1.098, -11.423], [-3.826, 2.236, -11.423], [-9.609, -1.092, -11.381], [-3.82, 0.006, -10.636], [-5.778, 3.337, -10.634], [-9.606, 3.339, -10.607], [-7.681, 0.016, -10.591], [-1.918, 3.35, -10.59], [-3.841, 0.001, -8.262], [-5.764, 3.333, -8.26], [-9.61, 3.331, -8.242], [-7.687, 0.006, -8.238], [-1.918, 3.337, -8.237], [-5.761, 1.114, -7.465], [-1.921, 1.113, -7.465], [-7.686, -2.218, -7.465], [-3.844, 4.445, -7.464], [-9.611, 1.112, -7.456], [-7.693, -2.221, -5.104], [-3.846, 4.442, -5.104], [-5.77, 1.11, -5.104], [0.0, 4.442, -5.104], [-1.923, 1.11, -5.104], [-5.77, -1.11, -4.318], [-1.923, 5.552, -4.318], [-3.846, 2.221, -4.318], [-7.693, 2.221, -4.318], [0.0, 2.221, -4.318], [-5.77, -1.11, -1.963], [-1.923, 5.552, -1.963], [-3.846, 2.221, -1.963], [-7.693, 2.221, -1.963], [0.0, 2.221, -1.963], [-3.846, 0.0, -1.178], [0.0, 6.662, -1.178], [-1.923, 3.331, -1.178], [-5.77, 3.331, -1.178], [-7.693, 0.0, -1.178], [-3.846, 0.0, 1.178], [0.0, 6.662, 1.178], [-1.923, 3.331, 1.178], [-5.77, 3.331, 1.178], [-7.693, 0.0, 1.178], [-1.923, 1.11, 1.963], [-7.693, -2.221, 1.963], [0.0, 4.442, 1.963], [-3.846, 4.442, 1.963], [-5.77, 1.11, 1.963], [-1.923, 1.11, 4.318], [-7.693, -2.221, 4.318], [0.0, 4.442, 4.318], [-3.846, 4.442, 4.318], [-5.77, 1.11, 4.318], [0.0, 2.221, 5.104], [-5.77, -1.11, 5.104], [-7.693, 2.221, 5.104], [-1.923, 5.552, 5.104], [-3.846, 2.221, 5.104], [-1.931, 5.555, 7.456], [-3.858, 2.219, 7.465], [-9.618, -1.11, 7.465], [-7.696, 2.216, 7.465], [-5.78, -1.118, 7.465], [-1.93, 3.334, 8.233], [-9.619, 3.328, 8.235], [-3.859, -0.006, 8.237], [-7.697, -0.002, 8.266], [-5.778, 3.327, 8.269], [-9.623, 3.311, 10.588], [-3.868, -0.022, 10.589], [-1.935, 3.316, 10.592], [-7.723, -0.011, 10.644], [-5.767, 3.317, 10.648], [-1.938, 1.087, 11.361], [-7.719, -2.239, 11.442], [-5.772, 1.088, 11.449], [-0.037, 4.45, 11.467], [-3.836, 4.448, 11.468], [-1.92, 4.41, 13.604], [-8.299, 1.087, 13.796], [-5.129, 4.416, 13.824], [-1.933, 1.061, 13.983], [-8.248, -2.267, 14.058], [-5.176, 1.094, 14.061], [-3.479, 2.923, 15.934], [-0.336, 5.912, 15.929], [-0.329, 2.765, 15.978], [-3.497, -0.594, 16.02], [-6.723, -0.577, 16.033], [-6.712, 2.755, 16.09], [-5.138, 4.445, 18.211], [-1.9, 1.08, 18.096], [-8.298, 1.071, 18.194], [-5.056, 1.135, 18.24], [-1.908, 4.389, 18.246], [-8.372, -2.244, 18.211], [-3.435, 2.689, 20.437], [-0.316, 6.089, 20.362], [-6.775, -0.528, 20.432], [-3.522, -0.604, 20.367], [-0.303, 2.74, 20.411], [-6.703, 2.812, 20.373]]}, "structure_relaxed_in_r2scan": {"lattice_angstrom": [[0.0, 6.662, 0.0], [-9.616, -3.331, 0.0], [-0.325, 0.482, 38.631]], "species": ["Mg", "Mg", "In", "Mg", "In", "In", "In", "In", "In", "Mg", "Mg", "Mg", "Si", "Si", "Si", "Si", "Si", "Si", "Si", "Si", "Si", "Si", "Si", "Si", "Si", "Si", "Si", "Si", "Si", "Si", "Si", "Si", "Si", "Si", "Si", "Si", "Si", "Si", "Si", "Si", "Si", "Si", "Si", "Si", "Si", "Si", "Si", "Si", "Si", "Si", "Si", "Si", "Si", "Si", "Si", "Si", "Si", "Si", "Si", "Si", "Si", "Si", "Si", "Si", "Si", "Si", "Si", "Si", "Si", "Si", "Si", "Si", "Si", "Si", "Si", "Si", "Si", "Si", "Si", "Si", "Si", "Si", "Si", "Si", "Si", "Si", "Si", "Si", "Si", "Si", "Si", "Si", "Mg", "Mg", "Mg", "In", "In", "In", "In", "In", "Mg", "Mg", "In", "Mg", "In", "In", "In", "Mg", "Mg", "Mg", "In", "In", "In", "Mg", "Mg", "Mg"], "cartesian_positions_angstrom": [[-4.808, 0.569, -16.073], [-1.586, 3.927, -16.007], [-4.782, 3.914, -16.002], [-8.002, 3.935, -16.004], [-8.056, 0.731, -15.924], [-1.55, 0.421, -15.902], [-0.031, 2.281, -13.997], [-6.289, -1.072, -14.003], [-3.327, 2.226, -13.994], [-6.423, 2.259, -13.844], [-3.179, -1.097, -13.833], [0.015, 5.6, -13.578], [-7.701, 2.21, -11.455], [-1.908, 5.539, -11.451], [-5.778, -1.106, -11.403], [-3.82, 2.225, -11.394], [-9.612, -1.104, -11.365], [-3.83, -0.005, -10.627], [-5.773, 3.328, -10.634], [-9.61, 3.327, -10.605], [-7.686, 0.014, -10.593], [-1.914, 3.345, -10.584], [-3.844, -0.006, -8.258], [-5.762, 3.327, -8.262], [-9.611, 3.327, -8.241], [-7.689, 0.002, -8.239], [-1.914, 3.332, -8.233], [-5.762, 1.108, -7.465], [-1.922, 1.104, -7.465], [-7.684, -2.225, -7.466], [-3.843, 4.437, -7.464], [-9.61, 1.107, -7.455], [-7.693, -2.221, -5.104], [-3.846, 4.442, -5.104], [-5.77, 1.11, -5.104], [0.0, 4.442, -5.104], [-1.923, 1.11, -5.104], [-5.77, -1.11, -4.318], [-1.923, 5.552, -4.318], [-3.846, 2.221, -4.318], [-7.693, 2.221, -4.318], [0.0, 2.221, -4.318], [-5.77, -1.11, -1.963], [-1.923, 5.552, -1.963], [-3.846, 2.221, -1.963], [-7.693, 2.221, -1.963], [0.0, 2.221, -1.963], [-3.846, 0.0, -1.178], [0.0, 6.662, -1.178], [-1.923, 3.331, -1.178], [-5.77, 3.331, -1.178], [-7.693, 0.0, -1.178], [-3.846, 0.0, 1.178], [0.0, 6.662, 1.178], [-1.923, 3.331, 1.178], [-5.77, 3.331, 1.178], [-7.693, 0.0, 1.178], [-1.923, 1.11, 1.963], [-7.693, -2.221, 1.963], [0.0, 4.442, 1.963], [-3.846, 4.442, 1.963], [-5.77, 1.11, 1.963], [-1.923, 1.11, 4.318], [-7.693, -2.221, 4.318], [0.0, 4.442, 4.318], [-3.846, 4.442, 4.318], [-5.77, 1.11, 4.318], [0.0, 2.221, 5.104], [-5.77, -1.11, 5.104], [-7.693, 2.221, 5.104], [-1.923, 5.552, 5.104], [-3.846, 2.221, 5.104], [-1.926, 5.559, 7.456], [-3.853, 2.224, 7.462], [-9.614, -1.106, 7.465], [-7.692, 2.221, 7.465], [-5.777, -1.111, 7.465], [-1.926, 3.336, 8.23], [-9.616, 3.33, 8.236], [-3.853, -0.002, 8.235], [-7.691, 0.002, 8.265], [-5.773, 3.33, 8.262], [-9.613, 3.319, 10.587], [-3.85, -0.017, 10.586], [-1.926, 3.329, 10.585], [-7.708, 0.001, 10.64], [-5.756, 3.331, 10.635], [-1.926, 1.103, 11.342], [-7.7, -2.23, 11.414], [-5.751, 1.101, 11.421], [-0.024, 4.452, 11.437], [-3.825, 4.45, 11.442], [-1.923, 4.388, 13.581], [-8.329, 1.067, 13.784], [-5.135, 4.408, 13.793], [-1.906, 1.065, 13.958], [-8.236, -2.266, 14.034], [-5.202, 1.095, 14.046], [-3.498, 2.914, 15.886], [-0.354, 5.892, 15.891], [-0.325, 2.751, 15.979], [-3.487, -0.597, 15.992], [-6.718, -0.583, 16.032], [-6.741, 2.742, 16.078], [-5.158, 4.459, 18.226], [-1.907, 1.067, 18.11], [-8.297, 1.046, 18.216], [-5.062, 1.133, 18.239], [-1.906, 4.38, 18.24], [-8.378, -2.25, 18.231], [-3.431, 2.668, 20.467], [-0.318, 6.089, 20.393], [-6.774, -0.509, 20.431], [-3.526, -0.617, 20.379], [-0.309, 2.729, 20.424], [-6.705, 2.8, 20.383]]}}], "notes_on_the_results": {"notes": ["the search could add or remove atoms at the chemical potentials given, as if from a reservoir, and the interface energy includes what that gained; had the two crystals been their only source, with pure elements left over, the same cells would give 0.53 J/m², or less if those elements reacted in turn"]}, "run_times": ["structure search with the learned potential PET-MAD, 5 runs (72 to 168 atoms): 457 to 840 s each on 16 vCPUs (AMD EPYC).", "r²SCAN relaxation in our DFT code, 4 runs (72 to 168 atoms): 72 to 100 s each on 16 vCPUs (AMD EPYC, Intel Xeon).", "r²SCAN single point in our DFT code (122 atoms): 267 s on 16 vCPUs (AMD EPYC).", "r²SCAN single point in our DFT code, 3 runs (72 to 168 atoms): 52 to 148 s each on 16 vCPUs (AMD EPYC, Intel Xeon)."]}